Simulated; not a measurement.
{"formula": "Co3InSnS2", "space_group": "R-3m", "property": "point defect", "of": {"defect": "S vacancy"}, "method": {"name": "r²SCAN supercell at one k-point, searched from several starting structures in PBEsol, corrected for its size, and set against HSE06's band edges", "program": "VASP 6.6.1, with our DFT code for the band edges and the permittivity, and pydefect 0.10.1 for the correction", "known_error": "Seven anion vacancies' levels were 0.6 eV from measured ones on average; formation energies were 0.5 eV off for Schottky and Frenkel pairs, nearly all in halides, and a like calculation of neutral oxygen vacancies was 0.8 eV off."}, "notes": ["Charges from +2 to −2 were calculated, in a supercell of 56 atoms whose images lie 10.5 Å apart. There, at one mean-value k-point, away from Γ, VASP relaxed ten defect structures with PBEsol, and then, with r²SCAN, the best at each charge that the defect held. A relaxation stops, often at its first step in the second functional, once it is predicted to gain under 4 meV more in the first or 8 meV in the second, and that gain is counted. One that runs out of steps may have up to 50 meV left. The size correction (after Kumagai and Oba) uses a static permittivity of 51 to 52 by axis.", "The remaining notes are on the crystal's structure and ground state.", "r²SCAN puts the magnetic metals Cr, Fe and Co too low in energy beside many of their compounds, so this crystal's energy above the hull may be too high."], "caution": "Some of these results are doubtful; see the notes after them.", "structure": {"cell": {"a": 5.252, "c": 13.528}, "sites": [["Co", "9d", 0.5, 0, 0.5], ["In", "3a", 0, 0, 0], ["Sn", "3b", 0, 0, 0.5], ["S", "6c", 0, 0, 0.279]], "relaxed_in": "r²SCAN", "starting_structure": "a calculated one from the Materials Project"}, "values": {"host_band_gap_eV": 0.72, "stable_charges": [0], "transition_levels": [], "formation_energy_with_fermi_level_at_valence_band_top_eV": {"0": 1.89, "-2": 3.56}, "formation_energy_with_fermi_level_in_mid_gap_eV": 1.89, "growth_for_these_energies": {"favours_the_defect": "most", "chemical_potentials_from_elements_at_0_K_eV": {"S": -1.02}, "in_equilibrium_with": ["the phases into which the crystal would decompose, in its place", "elemental Co", "solid CoS from our own calculations"]}}, "ground_state": {"method": "r²SCAN", "program": "our DFT code", "energy_above_hull_meV_per_atom": 34, "magnetic_order": "none"}, "notes_on_the_results": {"notes": ["Aligned by the mean electrostatic potential, HSE06's valence-band top lies 0.36 eV below r²SCAN's, and its conduction-band bottom 0.12 eV above r²SCAN's, whose gap is 0.24 eV with the supercell's settings. These values leave out spin–orbit coupling, which hardly changes the ground state's gap. Unless it is said below, a deep level stays put while those edges move, so its depth changes by that edge's shift.", "The defect is neutral at every Fermi level, with no level in the gap. No negative state was found to be stable in the gap (though the crossing (0/−2) lies only 0.11 eV inside the conduction band).", "At a charge of 0, its 3 nearest Co (at first 2.15 Å away) move by under 0.05 Å on average.", "These energies put the crystal 34 meV per atom above its competing phases of other formulas, so it is taken as level with them, which narrows the chemical potentials' range or fixes them.", "At a charge of −2, where it isn't stable, the last carriers may be the band's own, which only so small a cell holds near the defect. HSE06 may make the gap of a non-magnetic compound of Co far too wide, as it does pyrite's by over 1 eV, so levels may lie nearer one edge or both than is given. The edges' error also passes into the formation energies of charged states, and of those with a shallow or localised carrier.", "The remaining notes are on the crystal's structure and ground state.", "In r²SCAN, a gap as narrow as this crystal's is often half the real one, or less."]}, "run_times": {"this_property": ["Our DFT code, r²SCAN single point (7 atoms, 108 k-points): 7 s on 4 vCPUs (AMD EPYC).", "Our DFT code, HSE06 single point with band energies, 2 runs (7 atoms, 5×5×5 k-mesh): 35 s (bands at 3 k-points) and 49 s (bands at 5 k-points) on 16 vCPUs (AMD EPYC).", "Our DFT code, HSE06 single point (7 atoms, 5×5×5 k-mesh): 21 s on 16 vCPUs (AMD EPYC).", "Our DFT code, r²SCAN single point with band energies (7 atoms, 6×6×6 k-mesh, bands at 4 k-points): 7 s on 4 vCPUs (AMD EPYC).", "Our DFT code, r²SCAN DFPT Γ-point phonons, permittivity and Born charges with their ground state (7 atoms, 7×7×7 k-mesh, further k-points of its own for the field's response): 45 s on 16 vCPUs (AMD EPYC).", "pydefect, finite-size charge corrections, 9 runs: 2 s each on 4 vCPUs (Intel Xeon), summing to 18 s.", "Its runs, timed or not, include those on the perfect crystal, and any on an element, but not those behind its hull of competing phases."]}}